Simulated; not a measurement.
{"material": "amorphous Ga₀.₈Ba₀.₂O₁.₄ on InAs", "family": "amorphous insulators on silicon, germanium and other cubic channels", "design": {"channel": "InAs", "host": "Ga", "guest": "Ba", "share": 0.2, "nitrogen": 0}, "what": "one cell of amorphous Ga₀.₈Ba₀.₂O₁.₄", "formula": "Ba10Ga40O70", "method": "Quenched from the melt with the learned potential PET-MAD, which also gave the vibrations, and relaxed with its cell in r²SCAN (our DFT code). The gap with vibrations is from one snapshot, so its difference from the gap at rest is noisy. A gap is at Γ. It passes over one filled level for every 20 anions, and up to as many empty ones that are spread over fewer than ten atoms. The optical permittivity is from r²SCAN in VASP.", "check_against_measurements": {"summary": "This method failed its check, against internal photoemission from one group on 12 channels and photoemission from seven groups on silicon. Between channels, a change in the insulator's conduction edge over the channel's valence edge was 0.68 eV off (root mean square), where 0.5 was allowed and predicting no change gives 0.70. A change of insulator was 0.69 eV off for electrons, against 0.64, and 0.87 for holes, against 0.92. Without silica, both were about twice as far off as predicting no change. Against internal photoemission, the conduction edges of insulators other than silica lay 0.5 eV too low on silicon, on average, and 0.5 eV too high on germanium. Barriers for holes were 0.7 eV too high on average, and Al₂O₃'s and HfO₂'s on silicon 0.9 to 2.3 eV too high. Nine of the alloy channels weren't compared, SiGe among them. The channel's gap, which the barrier for electrons subtracts, is unchecked, as are the density, the permittivity and the bonds.", "properties": {}}, "caveats": ["By our own rule, a cell is partly crystallised if its cations' strongest Bragg peak is over half a perfect crystal's. Glassy ones have 0.15 to 0.4 of it, and some lie between.", "The hybrid's gaps of these glasses can miss those of real films by about 2 eV either way. Silica's is 9.9 eV against a measured 8.9 (Afanas'ev and Stesmans, 2000)."], "quench_ps": 14.1, "partly_crystallised": false, "density_g_cm3": 4.825, "optical_permittivity_zz": 3.155, "gap_ev": {"r2scan": 3.017, "hse06": 4.115, "dielectric_dependent_pbe0": 5.503, "dielectric_dependent_pbe0_with_vibrations": 5.155}, "cations": {"Ba": {"anions_around": 6.8, "median_bond_angstrom": 2.847}, "Ga": {"anions_around": 4.175, "median_bond_angstrom": 1.86}}, "largest_force_left_ev_angstrom": 0.052, "structure_from_learned_potential": {"lattice_angstrom": [[12.284, 0.0, 0.0], [0.0, 12.284, 0.0], [0.0, 0.0, 12.284]], "sites_fractional": [["O", 0.4335, 0.625, 0.811], ["O", 0.4284, 0.5619, 0.0732], ["O", 0.8472, 0.5643, 0.323], ["O", 0.1885, 0.0601, 0.4258], ["O", 0.4953, 0.9853, 0.6431], ["O", 0.7381, 0.5439, 0.1047], ["O", 0.1915, 0.9421, 0.0273], ["Ga", 0.6693, 0.8374, 0.3723], ["Ga", 0.8257, 0.6174, 0.0114], ["Ga", 0.9927, 0.3416, 0.8737], ["O", 0.3354, 0.6916, 0.3882], ["O", 0.3545, 0.0163, 0.8788], ["O", 0.7372, 0.4276, 0.4982], ["O", 0.2609, 0.3255, 0.4157], ["Ga", 0.5231, 0.9053, 0.1819], ["O", 0.5908, 0.7044, 0.9606], ["Ga", 0.5349, 0.2191, 0.4366], ["Ga", 0.336, 0.941, 0.0038], ["Ga", 0.4032, 0.6342, 0.5048], ["Ga", 0.8581, 0.5278, 0.4889], ["O", 0.1589, 0.6346, 0.6283], ["Ga", 0.7211, 0.5917, 0.2454], ["Ga", 0.2306, 0.7643, 0.6447], ["Ba", 0.7414, 0.1238, 0.2602], ["Ga", 0.0125, 0.6547, 0.6284], ["Ga", 0.2857, 0.5492, 0.117], ["Ga", 0.7144, 0.3649, 0.8312], ["O", 0.1938, 0.8526, 0.3036], ["O", 0.0002, 0.2119, 0.8042], ["Ba", 0.1734, 0.5431, 0.3927], ["Ga", 0.6042, 0.4734, 0.435], ["Ga", 0.9289, 0.544, 0.8129], ["O", 0.3348, 0.215, 0.1777], ["O", 0.0294, 0.3419, 0.0236], ["Ga", 0.9182, 0.0137, 0.0653], ["Ga", 0.7587, 0.8329, 0.1375], ["Ba", 0.1061, 0.7563, 0.9565], ["O", 0.9097, 0.5442, 0.6325], ["O", 0.8121, 0.825, 0.6478], ["O", 0.9838, 0.7146, 0.4883], ["Ga", 0.8039, 0.7382, 0.7701], ["O", 0.8877, 0.3113, 0.2321], ["Ba", 0.0707, 0.2404, 0.4674], ["O", 0.7615, 0.6592, 0.4921], ["O", 0.9653, 0.6975, 0.7689], ["Ba", 0.9877, 0.7409, 0.2621], ["O", 0.6568, 0.6826, 0.7223], ["O", 0.2477, 0.7925, 0.7906], ["O", 0.2667, 0.1101, 0.654], ["Ga", 0.0616, 0.4893, 0.0538], ["Ga", 0.2104, 0.9069, 0.4401], ["O", 0.5372, 0.1761, 0.2989], ["Ba", 0.1522, 0.0306, 0.8133], ["Ba", 0.1882, 0.0541, 0.2024], ["O", 0.7614, 0.8497, 0.868], ["O", 0.8628, 0.7421, 0.085], ["O", 0.5457, 0.5873, 0.5175], ["O", 0.3819, 0.7495, 0.605], ["Ga", 0.3072, 0.7567, 0.2595], ["O", 0.7451, 0.2776, 0.7087], ["O", 0.0591, 0.4596, 0.8099], ["Ga", 0.8539, 0.7824, 0.5136], ["Ga", 0.6576, 0.1322, 0.9662], ["O", 0.5863, 0.8118, 0.5017], ["O", 0.2858, 0.4562, 0.2312], ["O", 0.8576, 0.409, 0.8518], ["O", 0.5066, 0.8575, 0.8143], ["Ga", 0.9322, 0.4437, 0.2842], ["Ba", 0.7007, 0.0081, 0.6035], ["O", 0.7932, 0.618, 0.8646], ["O", 0.1959, 0.5253, 0.0006], ["O", 0.6864, 0.2729, 0.9421], ["O", 0.162, 0.8727, 0.5737], ["O", 0.6031, 0.9473, 0.2979], ["Ga", 0.2626, 0.3156, 0.2623], ["O", 0.4149, 0.999, 0.1326], ["O", 0.796, 0.0663, 0.9892], ["Ba", 0.2645, 0.4979, 0.7719], ["O", 0.9679, 0.5766, 0.9767], ["Ga", 0.5827, 0.6083, 0.8347], ["O", 0.2198, 0.6755, 0.172], ["O", 0.676, 0.1922, 0.4783], ["Ga", 0.4688, 0.7004, 0.0532], ["O", 0.9973, 0.1157, 0.133], ["O", 0.8435, 0.0521, 0.7434], ["O", 0.8894, 0.2153, 0.5697], ["Ga", 0.0053, 0.2622, 0.1517], ["O", 0.613, 0.503, 0.2925], ["Ga", 0.3876, 0.2007, 0.6802], ["O", 0.3365, 0.337, 0.6605], ["O", 0.6301, 0.8826, 0.0744], ["Ga", 0.3615, 0.3725, 0.5174], ["O", 0.6083, 0.4652, 0.8583], ["Ga", 0.4548, 0.8748, 0.5582], ["O", 0.8536, 0.9407, 0.1811], ["O", 0.5052, 0.3654, 0.4628], ["O", 0.1191, 0.2664, 0.2506], ["O", 0.9759, 0.4405, 0.4305], ["O", 0.5894, 0.1583, 0.0973], ["O", 0.9708, 0.9472, 0.9394], ["O", 0.4462, 0.7756, 0.1902], ["Ga", 0.8395, 0.9787, 0.8695], ["Ga", 0.879, 0.1945, 0.7199], ["Ga", 0.6176, 0.8593, 0.918], ["Ga", 0.3103, 0.0774, 0.515], ["O", 0.7037, 0.7447, 0.2553], ["Ba", 0.5796, 0.4053, 0.0764], ["O", 0.6102, 0.0167, 0.8848], ["O", 0.4944, 0.1672, 0.7688], ["Ga", 0.6417, 0.6864, 0.577], ["O", 0.4193, 0.1795, 0.5208], ["O", 0.3243, 0.5157, 0.5368], ["Ga", 0.482, 0.0184, 0.7958], ["Ga", 0.4636, 0.1445, 0.174], ["Ga", 0.391, 0.7657, 0.8302], ["O", 0.7998, 0.8887, 0.4241], ["O", 0.3618, 0.942, 0.4614], ["Ga", 0.7585, 0.2902, 0.5565], ["O", 0.3707, 0.7923, 0.9825], ["O", 0.0334, 0.5161, 0.1994]]}, "structure_after_r2scan": {"lattice_angstrom": [[11.903, 0.3, 0.217], [0.3, 12.609, -0.234], [0.217, -0.234, 12.128]], "sites_fractional": [["O", 0.4402, 0.6326, 0.8165], ["O", 0.4315, 0.5715, 0.0783], ["O", 0.8515, 0.5558, 0.3245], ["O", 0.1838, 0.0684, 0.4437], ["O", 0.4872, 0.983, 0.6526], ["O", 0.7387, 0.5451, 0.0989], ["O", 0.1716, 0.9386, 0.0552], ["Ga", 0.6758, 0.8333, 0.3707], ["Ga", 0.8275, 0.6126, 0.0041], ["Ga", 0.9991, 0.3355, 0.8566], ["O", 0.3282, 0.6924, 0.394], ["O", 0.3397, 0.0184, 0.8956], ["O", 0.7423, 0.4227, 0.4976], ["O", 0.2581, 0.3285, 0.4119], ["Ga", 0.5181, 0.9088, 0.1952], ["O", 0.5933, 0.7122, 0.9674], ["Ga", 0.5404, 0.2139, 0.4291], ["Ga", 0.3188, 0.9413, 0.0176], ["Ga", 0.3997, 0.6352, 0.5065], ["Ga", 0.8627, 0.5204, 0.4864], ["O", 0.1709, 0.6415, 0.6399], ["Ga", 0.7273, 0.5883, 0.2441], ["Ga", 0.2279, 0.772, 0.6537], ["Ba", 0.7458, 0.1269, 0.2366], ["Ga", 0.0201, 0.6502, 0.6286], ["Ga", 0.2847, 0.5512, 0.12], ["Ga", 0.7122, 0.3632, 0.8227], ["O", 0.183, 0.8605, 0.3181], ["O", 0.0041, 0.2065, 0.7835], ["Ba", 0.1707, 0.5468, 0.3877], ["Ga", 0.6079, 0.4683, 0.4329], ["Ga", 0.932, 0.5323, 0.7968], ["O", 0.3177, 0.2097, 0.1755], ["O", 0.0357, 0.3363, 0.0057], ["Ga", 0.9278, 0.0088, 0.0562], ["Ga", 0.7663, 0.8302, 0.1301], ["Ba", 0.0955, 0.758, 0.9619], ["O", 0.9269, 0.5351, 0.6286], ["O", 0.8169, 0.8286, 0.6548], ["O", 0.9978, 0.707, 0.4902], ["Ga", 0.8032, 0.737, 0.7717], ["O", 0.8707, 0.3249, 0.2106], ["Ba", 0.097, 0.282, 0.5591], ["O", 0.7723, 0.6537, 0.5028], ["O", 0.9632, 0.6891, 0.7704], ["Ba", 0.9874, 0.7452, 0.2658], ["O", 0.6557, 0.6895, 0.7235], ["O", 0.244, 0.8045, 0.8004], ["O", 0.2616, 0.1265, 0.6568], ["Ga", 0.0651, 0.4806, 0.0434], ["Ga", 0.2004, 0.9192, 0.4552], ["O", 0.5308, 0.1623, 0.2928], ["Ba", 0.1478, 0.0212, 0.7999], ["Ba", 0.1692, 0.0666, 0.2262], ["O", 0.7647, 0.8476, 0.8767], ["O", 0.8742, 0.7352, 0.0719], ["O", 0.5472, 0.585, 0.5192], ["O", 0.3839, 0.752, 0.61], ["Ga", 0.2993, 0.7616, 0.2696], ["O", 0.7341, 0.2716, 0.6967], ["O", 0.0705, 0.4392, 0.782], ["Ga", 0.8595, 0.7752, 0.5198], ["Ga", 0.6559, 0.1383, 0.9562], ["O", 0.5904, 0.8078, 0.5028], ["O", 0.294, 0.4511, 0.2241], ["O", 0.8598, 0.4034, 0.83], ["O", 0.5013, 0.8637, 0.8266], ["Ga", 0.9444, 0.4329, 0.279], ["Ba", 0.6967, 0.0092, 0.595], ["O", 0.7841, 0.6136, 0.8592], ["O", 0.2031, 0.5237, 0.9973], ["O", 0.6986, 0.2704, 0.9316], ["O", 0.1567, 0.8843, 0.5931], ["O", 0.6041, 0.9451, 0.3092], ["Ga", 0.2484, 0.3205, 0.256], ["O", 0.4103, 0.0003, 0.1381], ["O", 0.7937, 0.0635, 0.9916], ["Ba", 0.2802, 0.5036, 0.7782], ["O", 0.9703, 0.5589, 0.9576], ["Ga", 0.596, 0.6114, 0.8415], ["O", 0.2126, 0.6751, 0.1861], ["O", 0.6882, 0.1883, 0.4618], ["Ga", 0.466, 0.7063, 0.0604], ["O", 0.9823, 0.1209, 0.1295], ["O", 0.8349, 0.0521, 0.7405], ["O", 0.9003, 0.2105, 0.5632], ["Ga", 0.9952, 0.2642, 0.1336], ["O", 0.615, 0.5059, 0.2921], ["Ga", 0.3877, 0.2065, 0.6824], ["O", 0.333, 0.339, 0.6514], ["O", 0.6315, 0.8892, 0.0818], ["Ga", 0.3624, 0.3768, 0.5081], ["O", 0.6049, 0.4673, 0.8563], ["Ga", 0.4535, 0.8732, 0.5641], ["O", 0.8661, 0.9323, 0.171], ["O", 0.5114, 0.36, 0.4545], ["O", 0.1007, 0.2871, 0.2388], ["O", 0.9855, 0.4323, 0.4268], ["O", 0.5775, 0.1763, 0.085], ["O", 0.974, 0.9442, 0.9221], ["O", 0.4419, 0.7835, 0.2003], ["Ga", 0.8326, 0.976, 0.8635], ["Ga", 0.8724, 0.1868, 0.7129], ["Ga", 0.6147, 0.8645, 0.926], ["Ga", 0.3162, 0.0793, 0.5182], ["O", 0.7147, 0.7411, 0.25], ["Ba", 0.5809, 0.4078, 0.0798], ["O", 0.6106, 0.0184, 0.883], ["O", 0.4795, 0.1678, 0.7853], ["Ga", 0.6387, 0.6842, 0.5778], ["O", 0.4336, 0.1694, 0.5254], ["O", 0.326, 0.517, 0.5318], ["Ga", 0.4719, 0.021, 0.8074], ["Ga", 0.4543, 0.1443, 0.1663], ["Ga", 0.3906, 0.7698, 0.8385], ["O", 0.813, 0.8707, 0.4198], ["O", 0.36, 0.9393, 0.4674], ["Ga", 0.7656, 0.2845, 0.5438], ["O", 0.3601, 0.7947, 0.9934], ["O", 0.0365, 0.5127, 0.1901]]}, "run_times": ["r²SCAN and HSE06 on the channel's crystal in our DFT code (8 atoms): 52 s on 16 vCPUs (AMD EPYC).", "melt, quench and vibrations of the glass with PET-MAD, 6 runs (120 atoms): 3,152 to 3,788 s each on 4 vCPUs (AMD EPYC).", "r²SCAN relaxation of the glass in our DFT code, 6 runs (120 atoms): 149 to 359 s each on 16 vCPUs (AMD EPYC, Intel Xeon).", "levels of the glass in our DFT code, once with HSE06 and twice with dielectric-dependent PBE0, 6 runs (120 atoms): 638 to 906 s each on 16 vCPUs (AMD EPYC, Intel Xeon).", "melt and quench of the insulator on the channel with PET-MAD, 10 runs (268 atoms): 581 to 1,419 s each on 16 vCPUs (AMD EPYC, Intel Xeon).", "r²SCAN relaxation of the stack in our DFT code, 10 runs (268 atoms): 473 to 859 s each on 16 vCPUs (Intel Xeon)."]}